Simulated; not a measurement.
{"formula": "RuAs2", "space_group": "Pnnm", "property": "a U for most anions' p and metals' d shells, and the gap", "method": {"name": "ACBN0, starting from the crystal as relaxed in r²SCAN", "program": "Octopus 16.4; Quantum ESPRESSO 7.5", "run_in": "PBEsol+U by ACBN0", "as_run": ["Octopus calculated a U, less its J, for each shell below, from its own orbitals and occupations by ACBN0, self-consistently in PBEsol, without spin or spin–orbit coupling and with no atom moved."], "by_quantity": ["band gap: PBEsol with ACBN0's U's"], "in_general": "ACBN0 gives most anions' p shells and most metals' filled or filling d shells a U, from their Hartree–Fock energy, self-consistently in PBEsol without spin–orbit coupling. Its orbitals aren't orthogonalised, which can change gaps by 1 eV. A magnet starts from its ground state's order, and its orbitals' states aren't searched. On 67 crystals, four magnetic, our tests missed measured gaps by 0.5 eV on average, and by up to 2.4. Octopus calculates the U's and the bands, and Quantum ESPRESSO checks the gap with the same U's. Our own scripts read the gaps from them."}, "notes": ["Octopus calculated a U, less its J, for each shell below, from its own orbitals and occupations by ACBN0, self-consistently in PBEsol, without spin or spin–orbit coupling and with no atom moved.", "Hubbard U: Ru 4d 3.97 and As 4p 2.89 eV. No other shell gets one. A state counts towards a U by its share on that shell, so the U is smaller, often by half, where the shell's band mixes with another.", "The band edges were sought on the k-mesh, and at the ground state's own edges and nearest valleys."], "values": {"band_gap_by_ACBN0_in_eV": 0.48, "mean_U_of_the_most_electronegative_anion's_p_shell_by_ACBN0_in_eV": 2.9}, "structure": {"cell": {"a": 5.435, "b": 6.202, "c": 3.001}, "sites": [["Ru", "2a", 0, 0, 0], ["As", "4g", 0.1708, 0.3668, 0]], "relaxed_in": "r²SCAN", "starting_structure": "a measured one from the Crystallography Open Database"}, "notes_on_the_results": {"notes": ["Band gap: those U's give 0.48 eV (Quantum ESPRESSO, which checks it, gives 0.47 eV). It is indirect, and the least direct one is 1.09 eV. In plain PBEsol, on the same structure, the gap is 0.44 eV."]}, "run_times": {"this_calculation": ["Octopus, PBEsol ACBN0 self-consistent DFT+U ground state with a second run without U (6 atoms, 96 k-points, 18×32×38 real-space grid): 4.4 min on 16 vCPUs (AMD EPYC)."]}}